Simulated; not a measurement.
{"material": "amorphous SiO₂/largely crystalline HfO₂ with an oxide layer of 50% Al and 50% Lu", "family": "dipole layers between amorphous silica and largely crystalline hafnia", "design": {"dopant": "Al", "codopant": "Lu", "share": 50}, "added_cations_1e14_per_cm2": {"Al": 3.63, "Lu": 3.63}, "method": "Learned potentials made this structure. NEP89 quenched the two films, and PET-MAD relaxed them, and then, with every mass set to 25 u, melted the middle of the stack at 5000 K, held it at 3200 K for 4.5 ps, cooled it to 1400 K in 9 ps and then to 100 K, and relaxed it. r²SCAN at 500 eV (PAW, Γ point, dipole correction) then relaxed it for up to 12 steps, towards 0.12 eV/Å. Atoms tagged 0 stayed where the potentials put them, and those tagged 2 moved as one body. The undoped stacks' and crystalline oxides' values were calculated beforehand in the DFT code, with the same PAW files. A threshold shift is the vacuum step of a blank, which is the same stack with a layer of HfO₂, less this stack's.", "check_against_measurements": "This method missed its check: for six elements, differences between mean shifts were 0.32 V off, where 0.25 was allowed and predicting no change gives 0.44. That supports a large change's direction, and not its size. The other quantities are unchecked. Measured with Al alone, in other stacks: +40 mV for each 10¹⁴/cm² (Suarez-Segovia et al., IEEE Electron Device Letters), and +0.12 V for 0.56 nm of its oxide (Zheng et al., IEEE Transactions on Electron Devices, 2022). No measured shift was compared for Lu.", "limits": "There is no silicon channel, gate metal or fixed charge, and the layer was put at the interface by hand. The potentials have no explicit long-range electrostatics. PET-MAD's energies favour large dipoles more than r²SCAN's do, so it probably exaggerates differences between layers. The slab's free faces can set its gap. The melt's height is fixed by an assumed volume for each oxide, which the added thickness mostly repeats.", "note": "This is one small glass. Its step scatters from glass to glass by 0.6 to 1.2 V, depending on the layer, so only the mean of many is a prediction. A state's shares are as the DFT code divides it among the atoms, and another division would give other shares.", "zero_of_the_shifts": "The blank only adds HfO₂ to HfO₂, which should shift nothing, yet its vacuum step lies 0.26 ± 0.05 V from that of the stack with no layer, for an unknown cause. So the zero of these shifts is unsure by about that much, and those from the blank were mostly more negative than the measured ones. This layer's mean shift is negative from the blank and positive from the stack with no layer, so the calculation doesn't show which way it moves a threshold.", "threshold_shift_of_all_cells_V": {"mean": -0.135, "standard_error": 0.084, "cells": 128, "mean_from_the_stack_with_no_layer": 0.13}, "r2SCAN": {"vacuum_step_hafnia_less_silica_eV": -1.831, "slab_gap_eV": 4.438, "highest_filled_state_shares": {"O": 0.94, "Si": 0.02, "Hf": 0.01, "Lu": 0.03, "Al": 0.0}, "lowest_empty_state_shares": {"O": 0.39, "Si": 0.0, "Hf": 0.61, "Lu": 0.0, "Al": 0.0}, "threshold_shift_V": 0.48, "largest_force_left_eV_per_angstrom": 0.055, "dopants": {"Al": {"effective_coordination_number": 3.93, "oxygen_bond_angstrom": 1.771, "share_of_its_oxygens_on_Si": 0.46, "share_of_its_oxygens_on_Hf": 0.38}, "Lu": {"effective_coordination_number": 4.9, "oxygen_bond_angstrom": 2.198, "share_of_its_oxygens_on_Si": 0.29, "share_of_its_oxygens_on_Hf": 0.67}}, "Si_O_Si_bridges": 42, "oxygens_on_one_Si": 12, "O_O_bonds": 0}, "structure_from_the_learned_potentials": {"cell_angstrom": [10.5, 10.5, 29.0], "elements": "O O O O Si O O Si O Si O Si O O O O O Si Si O O Si Si Si O Si O O O Si O O O Si Si O O O Si O Si O O Si O Si O O Si O O O O O Si O O O O O O Si O Si Si O O O Si O O Si O O Hf O O O O O Hf O Hf Hf O O O Hf Hf O Hf Hf O O Hf Hf O O O O O O O O O Hf O O Hf Hf O O O O O O O Hf O O O Hf Hf Hf O Hf Hf O O O Hf O O O Hf O O O Hf O Hf O Hf O Lu O O Al O O O Al O O O Lu O O Al Al Lu O O Lu", "tags": "11101010110011101010101001111111010100000111000000000001100111001111000111221212221211212222211111112212122121221211212111211122221221122111212211111111111111111111", "positions_angstrom": [[1.457, 7.476, 12.555], [8.028, 8.501, 9.785], [10.164, 2.311, 12.296], [5.884, 2.443, 5.718], [9.836, 1.451, 10.985], [0.564, 1.267, 5.633], [6.253, 4.996, 14.097], [8.22, 1.629, 8.518], [8.77, 6.049, 9.68], [4.004, 5.158, 10.563], [4.979, 0.571, 7.484], [3.121, 4.092, 7.901], [9.289, 7.61, 11.728], [0.223, 9.002, 9.842], [7.621, 6.257, 16.286], [8.508, 2.124, 5.478], [9.324, 10.397, 11.368], [9.2, 8.319, 6.095], [1.457, 8.166, 9.234], [8.0, 7.351, 5.489], [5.541, 1.102, 9.993], [5.835, 0.018, 8.737], [9.339, 8.92, 10.702], [1.862, 1.843, 8.995], [3.276, 1.653, 5.849], [4.346, 7.83, 9.283], [8.592, 2.003, 10.044], [3.202, 4.994, 9.189], [0.07, 5.342, 11.761], [1.465, 6.28, 11.503], [7.966, 5.122, 12.004], [1.265, 6.706, 9.947], [7.012, 6.582, 7.766], [9.096, 6.03, 11.283], [3.934, 6.487, 6.388], [2.966, 8.588, 9.706], [9.583, 1.3, 7.715], [5.411, 6.386, 5.694], [4.66, 1.943, 6.668], [0.157, 7.94, 5.446], [6.974, 6.236, 6.165], [5.81, 0.732, 17.535], [3.127, 1.988, 9.984], [7.559, 4.404, 13.432], [1.915, 0.639, 7.904], [9.534, 1.0, 6.111], [1.792, 3.168, 8.033], [2.84, 7.321, 5.529], [8.152, 7.243, 8.727], [7.395, 0.229, 8.33], [2.162, 9.77, 5.643], [4.149, 7.168, 7.83], [7.429, 4.682, 5.847], [3.195, 5.057, 6.613], [1.643, 8.293, 6.026], [8.476, 0.51, 14.573], [4.747, 6.63, 10.352], [9.048, 9.944, 5.844], [7.467, 2.858, 7.76], [2.947, 0.328, 14.179], [4.89, 3.809, 10.755], [7.282, 1.622, 14.574], [4.41, 3.12, 7.757], [1.981, 0.748, 6.258], [4.534, 2.155, 10.79], [0.63, 1.536, 9.994], [5.464, 9.003, 9.147], [1.946, 8.604, 15.188], [7.337, 3.072, 6.152], [9.196, 7.953, 7.698], [1.437, 8.235, 7.623], [2.2, 10.173, 15.443], [0.717, 0.295, 15.932], [9.34, 8.655, 17.758], [2.216, 0.482, 23.126], [0.463, 6.88, 23.55], [4.046, 2.512, 15.513], [2.219, 9.729, 21.542], [7.418, 3.543, 19.723], [5.717, 9.736, 21.538], [9.215, 0.483, 23.124], [5.716, 7.209, 21.739], [9.247, 10.005, 19.333], [5.716, 0.486, 23.123], [4.615, 7.119, 16.228], [0.658, 5.614, 19.585], [5.716, 1.959, 21.733], [7.448, 2.123, 17.922], [7.467, 8.323, 22.022], [7.467, 4.44, 23.495], [5.716, 5.735, 23.127], [0.468, 3.068, 22.024], [3.967, 4.44, 23.499], [8.999, 0.668, 17.387], [7.433, 7.532, 17.93], [0.341, 1.904, 17.305], [2.424, 5.383, 17.457], [5.944, 6.102, 18.31], [5.548, 8.662, 18.009], [8.964, 4.811, 14.302], [0.466, 4.438, 23.495], [9.217, 7.204, 21.729], [2.235, 8.274, 18.091], [7.469, 6.883, 23.549], [7.5, 8.662, 19.767], [7.467, 3.072, 22.021], [2.216, 7.201, 21.736], [3.853, 0.563, 19.238], [3.965, 8.321, 22.026], [9.408, 4.505, 19.455], [7.466, 9.69, 23.497], [0.465, 9.688, 23.493], [5.564, 3.428, 17.73], [2.216, 1.951, 21.734], [3.306, 10.474, 16.662], [4.003, 8.565, 19.931], [3.964, 6.881, 23.554], [5.505, 4.521, 19.482], [9.217, 1.954, 21.734], [8.696, 6.27, 18.89], [3.791, 5.725, 19.575], [2.216, 4.3, 19.342], [3.966, 3.072, 22.024], [3.952, 7.185, 18.173], [7.376, 8.926, 16.176], [2.248, 9.8, 19.43], [2.216, 5.732, 23.127], [5.716, 4.487, 21.54], [3.966, 1.631, 23.55], [3.968, 9.69, 23.499], [4.044, 1.921, 17.391], [7.465, 1.633, 23.548], [9.214, 9.732, 21.539], [0.499, 3.194, 19.942], [5.667, 10.091, 19.43], [9.217, 4.481, 21.538], [0.466, 1.63, 23.553], [0.734, 3.266, 15.701], [9.185, 9.67, 15.822], [0.621, 0.493, 18.883], [9.216, 5.734, 23.121], [9.303, 3.15, 17.903], [0.467, 8.318, 22.021], [2.218, 4.48, 21.543], [5.343, 9.488, 16.026], [2.792, 5.328, 11.674], [1.289, 5.644, 14.546], [9.167, 6.17, 15.489], [7.478, 2.76, 13.389], [9.856, 7.777, 14.914], [7.339, 2.481, 15.947], [1.291, 4.922, 16.169], [7.494, 0.718, 19.498], [4.402, 1.868, 12.354], [2.179, 2.655, 17.91], [0.245, 3.786, 13.616], [5.859, 0.744, 14.497], [10.337, 5.761, 16.733], [4.247, 1.504, 14.036], [1.082, 7.416, 14.256], [5.742, 5.277, 16.068], [3.977, 3.226, 19.89], [0.381, 8.677, 19.946], [0.375, 7.177, 18.288]]}, "structure_after_r2SCAN": {"cell_angstrom": [10.5, 10.5, 29.0], "elements": "O O O O Si O O Si O Si O Si O O O O O Si Si O O Si Si Si O Si O O O Si O O O Si Si O O O Si O Si O O Si O Si O O Si O O O O O Si O O O O O O Si O Si Si O O O Si O O Si O O Hf O O O O O Hf O Hf Hf O O O Hf Hf O Hf Hf O O Hf Hf O O O O O O O O O Hf O O Hf Hf O O O O O O O Hf O O O Hf Hf Hf O Hf Hf O O O Hf O O O Hf O O O Hf O Hf O Hf O Lu O O Al O O O Al O O O Lu O O Al Al Lu O O Lu", "tags": "11101010110011101010101001111111010100000111000000000001100111001111000111221212221211212222211111112212122121221211212111211122221221122111212211111111111111111111", "positions_angstrom": [[1.519, 7.466, 12.39], [8.005, 8.462, 9.809], [10.185, 2.217, 12.262], [5.884, 2.443, 5.718], [9.834, 1.381, 10.945], [0.564, 1.267, 5.633], [6.365, 4.88, 13.874], [8.22, 1.629, 8.518], [8.854, 6.036, 9.587], [4.07, 5.162, 10.521], [4.979, 0.571, 7.484], [3.121, 4.092, 7.901], [9.309, 7.528, 11.698], [0.226, 8.943, 9.843], [7.732, 6.157, 16.027], [8.508, 2.124, 5.478], [9.321, 10.342, 11.334], [9.2, 8.319, 6.095], [1.476, 8.15, 9.219], [8.0, 7.351, 5.489], [5.55, 1.107, 9.972], [5.835, 0.018, 8.737], [9.344, 8.858, 10.693], [1.862, 1.843, 8.995], [3.276, 1.653, 5.849], [4.352, 7.84, 9.274], [8.593, 1.984, 10.046], [3.237, 5.002, 9.172], [0.145, 5.286, 11.639], [1.528, 6.234, 11.39], [8.047, 4.996, 11.814], [1.318, 6.65, 9.841], [7.012, 6.582, 7.766], [9.166, 5.967, 11.18], [3.934, 6.487, 6.388], [2.972, 8.59, 9.71], [9.583, 1.3, 7.715], [5.411, 6.386, 5.694], [4.66, 1.943, 6.668], [0.157, 7.94, 5.446], [6.974, 6.236, 6.165], [5.954, 0.632, 17.311], [3.129, 2.026, 9.977], [7.667, 4.258, 13.227], [1.915, 0.639, 7.904], [9.534, 1.0, 6.111], [1.792, 3.168, 8.033], [2.84, 7.321, 5.529], [8.152, 7.243, 8.727], [7.395, 0.229, 8.33], [2.162, 9.77, 5.643], [4.149, 7.168, 7.83], [7.429, 4.682, 5.847], [3.195, 5.057, 6.613], [1.643, 8.293, 6.026], [8.564, 0.371, 14.312], [4.777, 6.646, 10.341], [9.048, 9.944, 5.844], [7.467, 2.858, 7.76], [3.019, 0.304, 13.973], [4.976, 3.828, 10.664], [7.378, 1.486, 14.33], [4.41, 3.12, 7.757], [1.981, 0.748, 6.258], [4.568, 2.195, 10.724], [0.636, 1.496, 9.978], [5.47, 9.006, 9.14], [2.091, 8.538, 14.985], [7.337, 3.072, 6.152], [9.196, 7.953, 7.698], [1.437, 8.235, 7.623], [2.317, 10.108, 15.234], [0.832, 0.209, 15.711], [9.477, 8.549, 17.496], [2.366, 0.367, 22.845], [0.613, 6.766, 23.269], [4.192, 2.457, 15.362], [2.369, 9.614, 21.261], [7.568, 3.433, 19.466], [5.866, 9.621, 21.257], [9.365, 0.368, 22.843], [5.866, 7.094, 21.458], [9.398, 9.9, 19.068], [5.866, 0.371, 22.841], [4.759, 7.049, 15.964], [0.797, 5.511, 19.319], [5.866, 1.844, 21.451], [7.595, 2.015, 17.666], [7.617, 8.208, 21.741], [7.616, 4.326, 23.214], [5.865, 5.62, 22.846], [0.617, 2.953, 21.743], [4.117, 4.325, 23.218], [9.133, 0.557, 17.138], [7.562, 7.433, 17.664], [0.482, 1.815, 17.072], [2.583, 5.293, 17.207], [6.075, 6.017, 18.058], [5.677, 8.56, 17.752], [9.073, 4.669, 14.093], [0.616, 4.323, 23.214], [9.366, 7.089, 21.448], [2.378, 8.172, 17.817], [7.619, 6.768, 23.268], [7.636, 8.557, 19.496], [7.617, 2.958, 21.74], [2.366, 7.086, 21.455], [4.004, 0.441, 19.009], [4.115, 8.206, 21.745], [9.543, 4.409, 19.178], [7.616, 9.576, 23.216], [0.614, 9.573, 23.212], [5.737, 3.34, 17.476], [2.366, 1.836, 21.453], [3.43, 10.405, 16.448], [4.141, 8.437, 19.658], [4.114, 6.766, 23.273], [5.662, 4.424, 19.213], [9.367, 1.84, 21.453], [8.826, 6.167, 18.623], [3.943, 5.612, 19.324], [2.357, 4.202, 19.08], [4.115, 2.957, 21.743], [4.091, 7.08, 17.931], [7.498, 8.834, 15.941], [2.395, 9.691, 19.153], [2.365, 5.617, 22.846], [5.865, 4.372, 21.259], [4.115, 1.516, 23.269], [4.117, 9.575, 23.218], [4.197, 1.833, 17.227], [7.615, 1.518, 23.266], [9.363, 9.617, 21.258], [0.639, 3.083, 19.655], [5.835, 9.984, 19.165], [9.367, 4.366, 21.257], [0.616, 1.515, 23.272], [0.901, 3.178, 15.486], [9.303, 9.572, 15.581], [0.766, 0.377, 18.626], [9.366, 5.619, 22.84], [9.437, 3.05, 17.632], [0.617, 8.203, 21.74], [2.368, 4.365, 21.262], [5.451, 9.349, 15.756], [2.844, 5.28, 11.625], [1.444, 5.59, 14.343], [9.283, 6.043, 15.26], [7.524, 2.625, 13.145], [9.986, 7.656, 14.727], [7.481, 2.347, 15.695], [1.44, 4.834, 15.94], [7.653, 0.614, 19.252], [4.441, 1.952, 12.286], [2.314, 2.549, 17.679], [0.42, 3.723, 13.415], [5.946, 0.625, 14.289], [10.459, 5.622, 16.496], [4.348, 1.446, 13.91], [1.203, 7.355, 14.088], [5.83, 5.172, 15.824], [4.137, 3.108, 19.591], [0.53, 8.565, 19.673], [0.515, 7.078, 18.02]]}, "run_times": ["melt and quench of 2 cells with the learned potential PET-MAD, 64 runs (164 atoms): 1,995 to 9,779 s each on 4 vCPUs (AMD EPYC, Intel Xeon).", "r²SCAN relaxation, 128 runs (164 atoms): 112 to 1,323 s each on 16 vCPUs (AMD EPYC, Intel Xeon).", "HSE06 single point, 4 runs (164 atoms): 465 to 847 s each on 16 vCPUs (AMD EPYC, Intel Xeon)."]}